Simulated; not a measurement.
{"formula": "SrAl2", "space_group": "Imma", "property": "core-level shift in X-ray photoemission", "of": {"line": "Al 2p", "reference": "aluminium, in space group 225"}, "method": {"name": "r²SCAN without spin–orbit coupling, with a core electron lifted to the Fermi level on one atom in a supercell of 24 atoms, and the valence electrons relaxed (ΔSCF). Our own script subtracts the reference crystal's result", "program": "VASP 6.6.1", "known_error": "In our tests on 43 lines of metals it missed the measured shifts by 0.3 eV on average, and Pd's and Pt's in intermetallics were about 0.6 too high."}, "notes": ["A positive shift is a higher binding energy than the reference's. The initial-state part is from the level's depth in the ground state, and the screening part is positive where the hole is screened less well than in the reference. Satellites, vibrations and surfaces are left out.", "The level's depth is from the crystal's own cell, and the screening part from two runs of the supercell with the same settings, with the hole and without. There the hole's atom is a species of its own, and the others may have softer PAW files.", "The reference was calculated at its measured structure."], "caution": "The crystal's structure or ground state is in some doubt; see the notes after the results.", "structure": {"cell": {"a": 4.805, "b": 7.934, "c": 7.906}, "sites": [["Sr", "4e", 0, 0.25, 0.0509], ["Al", "8h", 0, 0.0691, 0.6609]], "relaxed_in": "r²SCAN", "starting_structure": "a calculated one from the Materials Project"}, "values": {"binding_energy_from_the_fermi_level_eV": 72.33, "binding_energy_shift_eV": -0.37, "initial_state_part_eV": -0.4, "screening_part_eV": 0.03, "counted_from": "the Fermi level", "reference_counted_from": "the Fermi level"}, "ground_state": {"method": "r²SCAN", "program": "our DFT code", "energy_above_hull_meV_per_atom": 0, "magnetic_order": "none"}, "notes_on_the_results": {"notes": ["The remaining notes are on the crystal's structure and ground state.", "Only estimates put some other structures of this formula higher, so one may still be lower. They rest partly on a stored DFT result in VASP's r²SCAN, shifted by a fit to the scale of our DFT code's r²SCAN, and partly on a structure that a learned potential relaxed, and DFT didn't."]}, "run_times": {"this_property": ["VASP, r²SCAN ground state with its core levels, 2 runs: 12 s (1 atom, 23×23×23 k-mesh) and 57 s (6 atoms, 640 k-points) on 16 vCPUs.", "VASP, r²SCAN ΔSCF core-level binding energy from a ground state and a core-hole run, 2 runs: 77 s (27 atoms, 4×4×4 k-mesh) and 2.4 min (24 atoms, 45 k-points) on 16 vCPUs.", "Together these used 77 vCPU-minutes.", "Its runs, timed or not, include those on its reference."]}}